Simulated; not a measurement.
{"property": "XPS core-level shifts at a defect", "host": "Hf₀.₅Zr₀.₅O₂ in hafnia's polar orthorhombic form, with Hf and Zr in alternate (001) planes", "formula": "HfZrO4", "space_group": "Pc", "defect": "La on a site of Zr next to a vacancy of O", "symbol": "La_Zr–v_O(+1)", "charge": 1, "series": ["Core-level shifts of the host's atoms around a guest on a site of Zr next to a vacancy of O in Hf₀.₅Zr₀.₅O₂ in hafnia's polar orthorhombic form, with Hf and Zr in alternate (001) planes"], "method": "Every value is calculated by DFT, and not measured, in the plane-wave PAW program VASP 6.6.1. The cell has 144 sites, on a lattice from r²SCAN in our DFT code, with one mean-value k-point, a cutoff of 410 eV and the PAW files Hf_sv_GW, La, O and Zr_sv. The start is the lowest state of this charge in an earlier search of many sites, shapes and spins, in r²SCAN and HSE06. Its relaxation is in the meta-GGA r²SCAN, as a closed shell. That state's bonds, charges and core levels are used to choose at most three atoms, within 5.5 Å of the defect. On that structure, r²SCAN, the screened hybrid HSE06 and the GGA PBEsol give each one's binding energy as the difference of two total energies (ΔSCF), without and with a whole core hole. Its electron leaves the cell, the valence electrons relax, and the atoms and the other core electrons are held. The hole has no spin, and there is no spin–orbit coupling. Such an energy holds a constant of the PAW file, so only its shift is given, from a reference in the same supercell. Our own code aligns each cell with the perfect one by its far atoms' core levels, and takes out the potential of a charged defect's images, as Kumagai and Oba's point charges (Phys. Rev. B 89, 195205) in the crystal's calculated static permittivity. Bader charges are from critic2, with the smooth valence density summed in the whole density's basins, so they can differ from all-electron ones. The warm-ups start from neutral atoms' density, which in a charged cell draws a harmless warning from VASP's mixer (BRMIX).", "definitions": "A positive shift is to a higher binding energy. It's that between two peaks of one sample, with one Fermi level, in the limit of few defects. A defect that moves the Fermi level also moves all the peaks together, which isn't counted. A charged defect's own potential is counted, with no screening by free carriers or by a nearby defect of the other sign. The initial-state part is from the Kohn–Sham core level in the ground state, and the screening part is the rest, which is negative where the electrons screen the hole better than at the reference. The final state is the one that an SCF with a closed shell reached, and there are no satellites, widths or intensities. Few atoms lie beside a dilute defect, so a shift doesn't show that its peak could be seen. A small v is a vacancy.", "lab_check": "This method missed its lab check, whose mark was a mean miss of 25%. On 36 shifts of a host's atom with one or two known bonds changed, r²SCAN's mean miss was 0.63 eV, or 56% of the measured shifts' mean size (59% in HSE06 and 52% in PBEsol). Of the 34 that were measured at 0.3 eV or more, it gave 33 the right sign and 1 almost no shift, but it gave the smaller shift of Si–H in silicon the wrong sign. All are lines of O, C, Si, Ge or As, so no metal's line was checked, and none was measured at a lone defect in a bulk crystal. They are of the same bond at a surface, at an interface or in a film, where its strain, screening and charge differ. Our shift was too large in 13 of the 14 where our defect was charged (mostly O–H), and too small in 15 of the 22 where it was neutral. On 6 shifts between two forms of a guest, mostly in heavily doped or implanted samples, r²SCAN's mean miss was 2.55 eV (89%), with every sign right. Most of that miss is from two shifts in SiO₂ between forms of opposite charge, which it made about 2.5 times too large.", "known_error": "In our tests in r²SCAN, a cell about twice as large moved 35 shifts at 16 charged defects by a mean 0.02 eV (1.5% of their mean size) and at most 0.08, and 12 shifts at 6 neutral ones by a mean 0.04 eV (6%) and at most 0.15, at a deep defect in silicon. A cutoff of 600 eV with harder PAW files for the light elements moved 20 shifts by a mean 0.01 eV (0.7%). Like atoms' core levels in the perfect cells differ by up to 0.04 eV, and mostly by under 0.01, so a shift of under 0.1 eV means little. Searching 61 defects again, with three times the random moves, found a lower state at 7 of their 183 stable charges (4%).", "notes": ["La's own line isn't given, as charge that falls into its 4f shell splits that line.", "In our tests on a few gas molecules, this PAW file for Hf, with its frozen core, made Hf 4f shifts from the HfO₂ molecule's line about 0.3 eV (19%) larger than all-electron ΔSCF's in PySCF."], "lines": [{"line": "O 1s", "atom": "O9", "which": "the O whose bonds the defect changes most, or one of several such, which is on or near a site of its own, 2.4 Å from the nearest part of the defect", "neighbours_in_r²SCAN": "2 Hf at 2.10 to 2.22 Å, 1 Zr at 2.17 Å and 1 La at 2.45 Å", "Bader_charge_in_r²SCAN_e": -1.33, "against": "the line of O on the same kind of site in the perfect crystal", "shift_eV": {"r²SCAN": -0.27, "HSE06": -0.28, "PBEsol": -0.25}, "shift_from_the_mean_line_of_all_its_sites_eV": {"r²SCAN": -0.05, "HSE06": -0.05, "PBEsol": -0.02}, "agreement_between_methods": "The three methods agree on the sign. They span 0.03 eV, or 11% of their mean size.", "parts_in_r²SCAN_eV": {"initial_state": -0.24, "screening": -0.03}, "alignment_and_images_included_in_r²SCAN_eV": 0.17, "reference_sites_in_r²SCAN": [{"is_this_atom's": true, "share": 0.25, "neighbours": "2 Hf at 2.12 to 2.24 Å and 2 Zr at 2.15 to 2.26 Å", "Bader_charge_e": -1.34, "shift_from_the_mean_eV": 0.21}, {"share": 0.25, "neighbours": "2 Hf at 2.13 to 2.25 Å and 2 Zr at 2.13 to 2.26 Å", "Bader_charge_e": -1.34, "shift_from_the_mean_eV": 0.23}, {"share": 0.25, "neighbours": "2 Hf at 2.04 to 2.13 Å and 1 Zr at 2.17 Å", "Bader_charge_e": -1.32, "shift_from_the_mean_eV": -0.22}, {"share": 0.25, "neighbours": "2 Zr at 2.04 to 2.16 Å and 1 Hf at 2.13 Å", "Bader_charge_e": -1.32, "shift_from_the_mean_eV": -0.22}]}, {"line": "Hf 4f", "atom": "Hf6", "which": "the Hf whose bonds the defect changes most, or one of several such, which is on or near a site of its own, 2.4 Å from the nearest part of the defect", "neighbours_in_r²SCAN": "6 O at 2.02 to 2.15 Å", "Bader_charge_in_r²SCAN_e": 2.59, "against": "the line of Hf in the perfect crystal", "shift_eV": {"r²SCAN": 0.18, "HSE06": 0.21, "PBEsol": 0.17}, "agreement_between_methods": "The three methods agree on the sign. They span 0.04 eV, or 21% of their mean size.", "parts_in_r²SCAN_eV": {"initial_state": 0.18, "screening": 0.0}, "alignment_and_images_included_in_r²SCAN_eV": 0.17, "reference_sites_in_r²SCAN": [{"neighbours": "7 O at 2.04 to 2.25 Å", "Bader_charge_e": 2.66}]}, {"line": "Zr 3d", "atom": "Zr7", "which": "the Zr whose bonds the defect changes most, or one of several such, which is on or near a site of its own, 2.4 Å from the nearest part of the defect", "neighbours_in_r²SCAN": "7 O at 2.00 to 2.89 Å", "Bader_charge_in_r²SCAN_e": 2.63, "against": "the line of Zr in the perfect crystal", "shift_eV": {"r²SCAN": 0.17, "HSE06": 0.19, "PBEsol": 0.16}, "agreement_between_methods": "The three methods agree on the sign. They span 0.03 eV, or 17% of their mean size.", "parts_in_r²SCAN_eV": {"initial_state": 0.13, "screening": 0.04}, "alignment_and_images_included_in_r²SCAN_eV": 0.17, "reference_sites_in_r²SCAN": [{"neighbours": "7 O at 2.04 to 2.26 Å", "Bader_charge_e": 2.67}]}], "structure_in_r²SCAN": {"shape": "One La lies on a 7-fold site of Zr, with 7 O at 2.28 to 2.76 Å. A 3-fold site of O is empty, 1.83 Å from the La. The empty site of O is of kind 4 of 4, which has 2 Zr at 2.04 to 2.16 Å and 1 Hf at 2.13 Å in the perfect crystal.", "largest_force_eV_per_Å": 0.03, "triplet_above_the_closed_shell_at_this_structure_and_k_point_eV": 4.05, "nearest_and_most_shifted_atoms": {"columns": "atom, x, y and z (Å from the defect's middle), Bader charge (e), and initial-state shift (eV; Hf 4f, O 1s and Zr 3d) from its own site in the perfect crystal, or for one of the defect's own atoms from its reference", "rows": ["La1 -0.345 0.766 0.368 +2.13 –", "O2 1.072 -2.748 -0.905 -1.37 +0.63", "O3 0.991 2.048 1.700 -1.32 -0.04", "O4 -2.351 -0.126 -0.426 -1.31 -0.03", "O5 -1.135 -0.142 2.408 -1.30 -0.14", "Hf6 -0.210 -1.873 -2.388 +2.59 +0.18", "Zr7 2.351 -1.814 0.464 +2.63 +0.13", "O8 1.180 2.048 -1.002 -1.33 -0.04", "O9 -1.616 2.376 -0.970 -1.33 -0.24", "O10 -1.737 2.306 1.681 -1.32 -0.01", "O11 2.782 -0.051 -0.410 -1.34 +0.34", "O12 1.412 -0.641 1.972 -1.36 +0.55", "O13 -1.495 -2.694 -0.949 -1.35 +0.30", "O14 1.518 -0.730 -2.898 -1.33 +0.15", "O15 -1.013 -0.066 -2.792 -1.32 +0.26", "O16 0.958 -3.132 1.637 -1.35 +0.23", "O17 0.910 -3.194 -3.472 -1.33 +0.34", "O18 -1.747 -2.753 -3.493 -1.33 +0.44", "O19 3.585 -2.805 1.690 -1.32 +0.44", "Hf20 2.494 -4.099 -2.166 +2.66 +0.37"]}, "primitive_cell_Å": ["0.0000 5.0511 0.0000", "-0.0077 0.0000 5.0781", "5.2654 0.0000 -0.0080"], "supercell_matrix": [[-2, 1, -1], [1, -2, -1], [-1, -2, 1]], "nearest_image_Å": 12.5}, "run_times": ["r²SCAN relaxation in VASP, with core levels and a triplet's single point (143 atoms): 1,535 s on 16 vCPUs (AMD EPYC).", "r²SCAN relaxation of the perfect cell in VASP, with core levels (144 atoms): 748 s on 16 vCPUs (AMD EPYC).", "r²SCAN single point in VASP, and its Bader charges in critic2, 2 runs (143 to 144 atoms): 243 to 336 s each on 16 vCPUs (AMD EPYC, Intel Xeon).", "r²SCAN single points without a core hole and with each, in VASP, from a semilocal warm-up, 4 runs (143 to 144 atoms): 438 to 1,192 s each on 16 vCPUs (AMD EPYC, Intel Xeon).", "HSE06 single point without a core hole, in VASP, from a semilocal warm-up, 2 runs (143 to 144 atoms): 1,276 to 2,451 s each on 16 vCPUs (AMD EPYC).", "HSE06 single point with a core hole, in VASP, from a semilocal warm-up, 9 runs (143 to 144 atoms): 953 to 2,280 s each on 16 vCPUs (AMD EPYC, Intel Xeon).", "PBEsol single points without a core hole and with each, in VASP, from a semilocal warm-up, 4 runs (143 to 144 atoms): 208 to 577 s each on 16 vCPUs (AMD EPYC, Intel Xeon).", "PBEsol single point without a core hole, in VASP, from a semilocal warm-up (144 atoms): 122 s on 16 vCPUs (AMD EPYC)."]}